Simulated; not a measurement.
{"formula": "KAgMoCl6", "space_group": "P-31c", "property": "refractive index and optical absorption", "method": {"name": "r²SCAN+U+rVV10 by independent particles, moved to HSE06's gap, without excitons, local fields, phonons or spin–orbit coupling", "program": "dft", "known_error": "We have no test on magnets, and in our tests on 54 other crystals with direct gaps over 1.2 eV, it missed the refractive index measured below the gap by 3% on average."}, "notes": ["The onsets share the error of HSE06's gap. In our one test on a magnet of a 4d or 5d metal HSE06's gap was about 2 eV wider than the measured one, and in 44 magnetic insulators of 3d metals it missed by 0.7 eV on average.", "The remaining notes are on the crystal's structure and ground state.", "r²SCAN+U+rVV10 can choose the wrong magnetic order, or give one to a crystal that really has none."], "caution": "Some of these results are doubtful; see the notes after them.", "structure": {"cell": {"a": 6.755, "c": 12.672}, "sites": [["K", "2b", 0, 0, 0], ["Ag", "2c", "1/3", "2/3", 0.25], ["Mo", "2d", "2/3", "1/3", 0.25], ["Cl", "12i", 0.0357, 0.3844, 0.64]], "relaxed_in": "r²SCAN+U+rVV10 (U = 2.7 eV on Mo)", "starting_structure": "a calculated one from the Alexandria database"}, "values": {"refractive_index_at_long_wavelengths": 2.02, "electronic_permittivity": 4.06, "refractive_index_at_589_nm": 1.88, "refractive_index_at_589_nm_by_polarisation": {"across c": 1.86, "along c": 1.92}, "birefringence_at_long_wavelengths": 0.261, "birefringence_at_589_nm": 0.063, "abbe_number": null, "onset_of_direct_absorption_at_1_per_μm_eV": 1.32, "onset_above_band_gap_eV": 0.2, "onset_of_direct_absorption_at_10_per_μm_eV": 1.47, "direct_absorption_at_589_nm_per_μm": 1.3, "efficiency_of_an_ideal_solar_cell_0.5_μm_thick_by_direct_absorption_percent": 22.8}, "ground_state": {"method": "r²SCAN+U+rVV10", "program": "dft", "energy_above_hull_meV_per_atom": 62, "magnetic_order": "ferromagnetic", "kind_of_order_is_decided_in_this_method": false}, "notes_on_the_results": {"notes": ["Every transition is moved up by 1.02 eV, which makes the least direct gap 1.31 eV, as in HSE06. The band gap in HSE06 is 1.12 eV, and without phonons nothing is absorbed between the two.", "The transition across r²SCAN+U+rVV10's least direct gap, at Γ, is weak: its Kane energy 2|p|²/m is 0.15 eV, as a mean over polarisations (0.22 across c and 0.00 along c). That is summed over the 4 transitions within about 0.03 eV of the lowest. No transition at that point up to 3.0 eV higher has a mean Kane energy of 1 eV.", "Some polarisation reaches 1 per μm at 1.32 eV, and at 1.67 eV all of them do, a spread of 0.36 eV. By axis, it is first reached at 1.32 eV across c and 1.67 eV along c.", "Up to 8 eV, the mean ε₂, smoothed by 0.1 eV, has 9 peaks, of which the lowest in energy and the most prominent are 3.6 at 1.6 eV, 3.3 at 6.3 eV, 3.6 at 7.0 eV and 4.0 at 7.7 eV.", "Light of 589 nm lies above the direct gap, so the index there is the real part of a complex one, which we haven't tested and which can change fast with the wavelength. The mean index rises by 0.2244 from 656 to 486 nm, for an Abbe number of 3.9, which doesn't count, since the crystal absorbs at or near those wavelengths.", "Sunlight (AM1.5G) offers 43.8 mA/cm² above the band gap of 1.12 eV, of which a film 500 nm thick on a mirror, with no reflection at its front, absorbs 30.4 by direct transitions. With only the radiative loss of a perfect absorber with that gap, a film's efficiency would be 22.8%. That is as uncertain as the absorption near the edge.", "The shift exceeds the gap that it corrects, so the strength of the absorption near the edge is uncertain. Where that absorption is strong, the index is uncertain too, even at long wavelengths. In a magnet one shift for all transitions is crude, and those within an ion's own shell, which colour many such crystals, are missing.", "The remaining notes are on the crystal's structure and ground state.", "The magnetic order is undecided, since the lowest states are too close to rank with confidence.", "The gap depends on the order: in r²SCAN+U+rVV10 and on the same k-points, another state, with opposed spins and no net moment, has a gap that is 0.06 eV wider.", "The gap in r²SCAN+U+rVV10 may be too narrow, but a U on Mo or W can also open a gap in a crystal that is really a metal."]}, "run_times": {"this_property": ["HSE06 single point with band energies (18 atoms, 18 k-points, bands at 3 k-points, spin-polarised): 79 s on 16 vCPUs (Intel Xeon).", "r²SCAN+U+rVV10 single point with independent-particle optics (18 atoms, 96 k-points, 185 bands, k·p interpolation between the k-points, spin-polarised): 79 s on 16 vCPUs (Intel Xeon).", "r²SCAN+U+rVV10 single point with independent-particle optics (18 atoms, 96 k-points, 1 k-point for the optics, 34 empty bands, spin-polarised): 63 s on 16 vCPUs (Intel Xeon).", "Together these used 59 vCPU-minutes."]}}